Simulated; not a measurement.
{"formula": "Nd3Si2S8Br", "space_group": "C2/c", "property": "band gap under pressure", "method": {"name": "r²SCAN, from cells of slightly less and more volume with the shape and atoms relaxed, at 0 K", "program": "our DFT code", "known_error": "In our tests of r²SCAN on nine mostly stiff crystals without moments, the gap's dE/d ln V was on average 1.0 eV from the measured one and its dE/dP 7 meV per GPa, though a soft crystal's error per GPa can be many times that; none of those tests used our PAW files with 4f in the core."}, "notes": ["The remaining notes are on the crystal's structure and ground state.", "Nd is calculated as trivalent, with its 4f electrons held in the core, so their moment and levels are left out. Its PAW file is pslibrary's, regenerated with an added f projector that was set by agreement with VASP.", "The gap in r²SCAN is usually too narrow, but the 4f levels that are left out, above all Pr's and Tb's, can really lie inside a wide gap, and make the real one narrower still."], "caution": "Some of these results are doubtful; see the notes after them.", "structure": {"cell": {"a": 15.751, "b": 7.724, "c": 10.954, "beta": 97.38}, "sites": [["Nd", "4e", 0, 0.1098, 0.25], ["Nd", "8f", 0.1959, 0.3782, 0.6844], ["Si", "8f", 0.1599, 0.0343, 0.0299], ["S", "8f", 0.0666, 0.1566, 0.5485], ["S", "8f", 0.1454, 0.2485, 0.1446], ["S", "8f", 0.1483, 0.0944, 0.8403], ["S", "8f", 0.2165, 0.4289, 0.4151], ["Br", "4e", 0, 0.5053, 0.25]], "relaxed_in": "r²SCAN", "starting_structure": "a measured one from the Crystallography Open Database"}, "values": {"gap_slope_with_pressure_meV_per_GPa": null, "gap_slope_with_log_volume_eV": null, "least_direct_gap_slope_with_log_volume_eV": null, "hydrostatic_bulk_modulus_GPa": null}, "ground_state": {"method": "r²SCAN", "program": "our DFT code", "energy_above_hull_meV_per_atom": 0, "band_gap_eV": 3.1, "magnetic_order_without_4f_moments": "none"}, "notes_on_the_results": {"notes": ["Under pressure the cell's shape doesn't follow smoothly, so the numbers that follow may be far off, and don't count as results. With 2% less and more volume (steps of 0.02 in ln V), and the shape and atoms relaxed, the pressure changes by +1.08 and −0.92 GPa, which is a bulk modulus of 50.1 GPa. Each 1% of volume changes a by 0.36%, b by 0.25% and c by 0.33%, and the angles too. The r²SCAN gap changes by −24 meV when squeezed and by +19 meV when stretched, so dE/d ln V is 1.09 eV and dE/dP is −21.8 meV per GPa. The least direct gap changes by −31 meV when squeezed and by +27 meV when stretched, so its dE/d ln V is 1.46 eV and its dE/dP is −29.1 meV per GPa."]}, "run_times": {"this_property": ["Our DFT code, r²SCAN relaxation in a fixed cell, 9 runs (28 atoms, 72 k-points): from 33 s (3 steps) to 58 s (6 steps) on 16 vCPUs (AMD EPYC), summing to 6.5 min.", "Our DFT code, r²SCAN single point with band energies, 3 runs (28 atoms, 18 k-points, bands at 31 k-points): 9 to 19 s each on 16 vCPUs (AMD EPYC), summing to 45 s.", "Together these used 1.9 vCPU-hours."]}}